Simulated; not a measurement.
{"formula": "Er2S3", "space_group": "P2_1/m", "property": "a U for most anions' p and metals' d shells, and the gap", "method": {"name": "ACBN0, starting from the crystal as relaxed in r²SCAN", "program": "Octopus 16.4; Quantum ESPRESSO 7.5", "run_in": "PBEsol+U by ACBN0", "as_run": ["Octopus calculated a U, less its J, for each shell below, from its own orbitals and occupations by ACBN0, self-consistently in PBEsol, without spin or spin–orbit coupling and with no atom moved."], "by_quantity": ["band gap: PBEsol with ACBN0's U's"], "in_general": "ACBN0 gives most anions' p shells and most metals' filled or filling d shells a U, from their Hartree–Fock energy, self-consistently in PBEsol without spin–orbit coupling. Its orbitals aren't orthogonalised, which can change gaps by 1 eV. A magnet starts from its ground state's order, and its orbitals' states aren't searched. On 67 crystals, four magnetic, our tests missed measured gaps by 0.5 eV on average, and by up to 2.4. Octopus calculates the U's and the bands, and Quantum ESPRESSO checks the gap with the same U's. Our own scripts read the gaps from them.", "caveats": ["Our PAW files hold the 4f electrons of Er in the core, as those of a trivalent ion, so its 4f moments and levels are left out unless a method treats that shell by name."]}, "notes": ["Octopus calculated a U, less its J, for each shell below, from its own orbitals and occupations by ACBN0, self-consistently in PBEsol, without spin or spin–orbit coupling and with no atom moved.", "The band edges were sought on the k-mesh, and at the ground state's own edges and nearest valleys.", "The 4f electrons of Er are held in the core, so their levels are left out of the gap.", "The pseudopotential of Er was made with PBE."], "structure": {"cell": {"a": 10.077, "b": 3.975, "c": 17.489, "beta": 98.64}, "sites": [["Er", "2e", 0.0131, 0.25, 0.1006], ["Er", "2e", 0.3112, 0.25, 0.4797], ["Er", "2e", 0.3124, 0.25, 0.7793], ["Er", "2e", 0.3758, 0.25, 0.0701], ["Er", "2e", 0.6699, 0.25, 0.7183], ["Er", "2e", 0.9515, 0.25, 0.3852], ["S", "2e", 0.1328, 0.25, 0.969], ["S", "2e", 0.1815, 0.25, 0.3187], ["S", "2e", 0.2309, 0.25, 0.6273], ["S", "2e", 0.4477, 0.25, 0.9247], ["S", "2e", 0.4928, 0.25, 0.2322], ["S", "2e", 0.5485, 0.25, 0.5759], ["S", "2e", 0.7898, 0.25, 0.8681], ["S", "2e", 0.8624, 0.25, 0.2174], ["S", "2e", 0.8844, 0.25, 0.5323]], "relaxed_in": "r²SCAN", "starting_structure": "a measured one from the Crystallography Open Database"}, "values": {"band_gap_by_ACBN0_in_eV": 2.49, "mean_U_of_the_most_electronegative_anion's_p_shell_by_ACBN0_in_eV": 5.2}, "notes_on_the_results": {"notes": ["Hubbard U: S1 3p 5.18, S2 3p 4.92, S3 3p 4.87, S4 3p 5.10, S5 3p 5.53, S6 3p 4.82, S7 3p 5.78, S8 3p 5.21 and S9 3p 5.08 eV. No other shell gets one. A state counts towards a U by its share on that shell, so the U is smaller, often by half, where the shell's band mixes with another.", "Band gap: those U's give 2.49 eV (Quantum ESPRESSO, which checks it, gives 2.51 eV). It is direct. In plain PBEsol, on the same structure, the gap is 1.35 eV."]}, "run_times": {"this_calculation": ["Octopus, PBEsol ACBN0 self-consistent DFT+U ground state with a second run without U (30 atoms, 16 k-points, 24×60×104 real-space grid): 2.9 h on 32 vCPUs (Intel Xeon)."]}}